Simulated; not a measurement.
{"formula": "Ga2GeSe", "space_group": "I-42d", "property": "point defect", "of": {"defect": "Se on Ga's site"}, "method": {"name": "HSE06 supercell at one k-point, with the atoms held where r²SCAN left them after a search in PBEsol, and corrected for its size", "program": "VASP 6.6.1, with our DFT code for the band gap and the permittivities, and pydefect 0.10.1 for the correction", "known_error": "This sort of defect wasn't checked systematically, but donors' levels deeper than 0.1 eV were 0.3 eV from measured ones on average, and anion vacancies' 0.5 eV."}, "notes": ["Charges from +3 to −1 were calculated, in a supercell of 48 atoms whose images lie 10.7 Å apart. There, at one mean-value k-point, away from Γ, VASP relaxed 17 defect structures with PBEsol, and then, with r²SCAN, the best at each charge that the defect held. A relaxation stops, often at its first step in the second functional, once it is predicted to gain under 4 meV more in the first or 8 meV in the second, and that gain is counted. One that runs out of steps may have up to 50 meV left. The size correction (after Kumagai and Oba) uses a static permittivity of 15.5 to 16.4 by axis.", "Only the nearest neighbours are listed, so longer bonds may be left out."], "structure": {"cell": {"a": 5.728, "c": 11.579}, "sites": [["Ga", "8d", 0.2283, 0.25, 0.125], ["Ge", "4a", 0, 0, 0], ["Se", "4b", 0, 0, 0.5]], "relaxed_in": "r²SCAN", "starting_structure": "a calculated one from the Alexandria database"}, "values": {"host_band_gap_eV": 1.2, "stable_charges": [1, 0, -1], "transition_levels": [{"charges": "+1/0", "above_valence_band_eV": 0.24, "below_conduction_band_eV": 0.96}, {"charges": "0/-1", "above_valence_band_eV": 0.56, "below_conduction_band_eV": 0.64}]}, "ground_state": {"method": "r²SCAN", "program": "our DFT code", "energy_above_hull_meV_per_atom": 0, "magnetic_order": "none"}, "notes_on_the_results": {"notes": ["VASP then ran HSE06 on four of the defect's structures and on the perfect cell, with the atoms held. Those are the states that were stable in r²SCAN or might become so, and the hybrid hasn't tested any other charge. The valence-band top is the perfect cell's highest level, moved by r²SCAN's step from its k-point to the true top, and the gap of 1.2 eV is HSE06's by our DFT code.", "As the Fermi level rises through the gap, the defect's charge goes from +1 to 0, then −1. (+1/0) lies 0.24 eV above the valence-band top and 0.96 eV below the conduction-band bottom. (0/−1) lies 0.56 eV above the valence-band top and 0.64 eV below the conduction-band bottom.", "Counting from the valence-band top, the study from r²SCAN's energies, in the same gap, has (+1/0) at 0.18 eV; (0/−1) at 0.52 eV.", "At a charge of +1, it has 2 Ge at 2.52 Å and 2 Se at 2.76 to 2.83 Å, where Ga had 2 Ge at 2.42 Å and 2 Se at 2.56 Å. At a charge of 0, with one unpaired electron and 53% of the atoms' spin on two Se, it has 2 Ge at 2.40 Å, where Ga had 2 Ge at 2.42 Å and 2 Se at 2.56 Å (of which 2 Se are now 2.95 to 3.51 Å away), and lies 1.0 Å off the site. At a charge of −1, it has 2 Ge at 2.37 to 2.40 Å, where Ga had 2 Ge at 2.42 Å and 2 Se at 2.56 Å (of which 2 Se are now 3.07 to 3.39 Å away), and lies 0.8 Å off the site.", "The remaining notes are on the crystal's structure and ground state.", "At its size, the gap in r²SCAN is typically 20 to 40% too narrow, by our tests, and can be under half the real one."]}, "run_times": {"this_property": ["Our DFT code, r²SCAN single point (8 atoms, 75 k-points): 15 s on 4 vCPUs (Intel Xeon).", "Our DFT code, HSE06 single point with band energies (8 atoms, 75 k-points, bands at 1 k-point): 26 s on 16 vCPUs (AMD EPYC).", "Our DFT code, r²SCAN single point with band energies (8 atoms, 5×5×5 k-mesh, bands at 4 k-points): 10 s on 4 vCPUs (AMD EPYC).", "Our DFT code, r²SCAN DFPT Γ-point phonons, permittivity and Born charges with their ground state (8 atoms, 147 k-points, further k-points of its own for the field's response): 79 s on 16 vCPUs (AMD EPYC).", "pydefect, finite-size charge corrections, 21 runs: 2 to 3 s each on 4 vCPUs, summing to 51 s.", "Its runs, timed or not, include those on the perfect crystal, and the semilocal search for the defect's structures."]}}